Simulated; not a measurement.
{"material": "NbPt₂ on SiGe(110)", "family": "metallic compounds on silicon and germanium", "design": {"semiconductor": "SiGe", "face": "(110)", "contact": "NbPt2"}, "name": "NbPt₂ on SiGe(110)", "semiconductor": "SiGe", "semiconductor_face": "(110)", "contact": "NbPt2", "contact_structure": "relaxed from COD 1523673", "contact_space_group": "Immm", "spin": "none, so any magnetic order is left out", "terminating_element": null, "segregated_element": null, "method": "Periodic cells of alternating semiconductor and contact, each with two interfaces and its own orientation of the contact, which takes the strain. The learned potential PET-MAD chose each cell's endings and arrangement. Our DFT code then relaxed all but the semiconductor's middle in r²SCAN (PAW, 480 eV). A barrier joins r²SCAN's Fermi level to the bulk's HSE06 band edges through the electrostatic potential in that middle, with spin–orbit coupling in the valence edge. It and the interface energy are means of the cell's two interfaces. The interface energy is against the bulk semiconductor and the strained contact, whose strain energy is the learned potential's, at the chemical potentials given, and against the pure element for any added atoms. A relaxation has settled once its forces are under 0.12 eV/Å and the next step promises under 0.03 eV, or once they are under 0.35 eV/Å and two steps have gained under 0.03 eV.", "check_against_measurements": {"summary": "This method failed its comparison with measurements on such contacts. Against published barriers of 12 compound contacts on Si and Ge, half of them sputtered nitrides and most with one reading, it was 0.30 eV off (root mean square). The difference between two contacts was 0.36 eV off, which is worse than the 0.26 eV of predicting none, and had the right sign in only 7 of 18 pairs that differ by 0.2 eV or more. Three of the nitrides, including the worst miss, had an amorphous layer at the interface, which the calculation lacks, but it fails without them too. SiGe and interface energies are unchecked. So these values are this method's, and aren't known to be a real contact's.", "properties": {}}, "notes": ["every interface is clean and at 0 K; the search lets the outer 3 to 4 Å of each crystal mix, which for a reactive metal can take up most or all of the contact, as that may be only 11 Å thick", "the search is short and can miss the lowest arrangement, and the barriers have no image lowering or band bending", "the k-mesh is shifted to leave out the zone's centre, so states at a band's very edge aren't sampled; a negative barrier means that the Fermi level lies in the band, and its size is rough", "VASP supplied the band edges' small steps from the k-mesh to the true extrema, and the spin–orbit shift", "SiGe is an ordered crystal, which stands for the alloy with equal parts"], "caution": "Some of these results are doubtful; see the notes after them.", "electron_barrier_eV": 0.8, "hole_barrier_eV": 0.24, "hse06_band_gap_eV": 1.03, "interface_energy_J_per_m2": -0.01, "values_are": "means over the cells", "cells_without_a_result": 0, "barrier_standard_error_eV": 0.14, "barrier_standard_error_is": "from the 0.14 eV by which such a contact's cells usually scatter", "chemical_potentials_against_the_elements_eV": {"Si": 0.01, "Ge": 0.01, "Nb": -1.16, "Pt": -0.58}, "cells": [{"contact_face": "(001)", "contact_strains_percent": [-1.2, -1.3], "area_angstrom2": 43.5, "formula": "Ge25Nb12Pt33Si28", "electron_barrier_eV": 0.8, "hole_barrier_eV": 0.24, "interface_energy_J_per_m2": -0.01, "rough_electron_barriers_at_the_semiconductors_upper_and_lower_faces_from_the_field_in_its_middle_eV": [0.68, 0.92], "k_mesh": [4, 4, 1], "largest_force_eV_per_angstrom": 0.233, "relaxation_settled": true, "thickest_mixed_layer_angstrom": 3.7, "contact_atoms": 45, "contact_atoms_over_3.6_angstrom_from_the_semiconductors": 23, "structure_from_the_learned_potential": {"lattice_angstrom": [[3.921, 5.545, 0.0], [-3.921, 5.545, 0.0], [1.2, -2.453, 41.615]], "species": ["Nb", "Nb", "Nb", "Nb", "Pt", "Pt", "Pt", "Pt", "Si", "Pt", "Pt", "Si", "Si", "Pt", "Pt", "Ge", "Ge", "Si", "Si", "Ge", "Ge", "Ge", "Ge", "Si", "Si", "Si", "Si", "Ge", "Ge", "Si", "Si", "Ge", "Ge", "Si", "Si", "Ge", "Ge", "Si", "Si", "Ge", "Ge", "Si", "Si", "Ge", "Ge", "Si", "Si", "Ge", "Ge", "Si", "Si", "Ge", "Ge", "Ge", "Si", "Ge", "Si", "Si", "Ge", "Ge", "Pt", "Si", "Pt", "Pt", "Pt", "Pt", "Si", "Si", "Si", "Ge", "Pt", "Pt", "Pt", "Pt", "Nb", "Nb", "Nb", "Nb", "Pt", "Pt", "Pt", "Pt", "Pt", "Pt", "Pt", "Pt", "Nb", "Nb", "Nb", "Nb", "Pt", "Pt", "Pt", "Pt", "Pt", "Pt", "Pt", "Pt"], "cartesian_positions_angstrom": [[-0.542, 2.95, -16.818], [-0.548, 5.812, -16.791], [3.379, 5.75, -16.727], [-0.559, 8.599, -16.626], [1.41, 7.173, -15.373], [-2.536, 7.144, -15.333], [-2.221, 4.384, -15.157], [1.149, 4.38, -15.121], [-0.549, 10.193, -14.243], [-0.593, 7.855, -13.526], [-0.567, 1.31, -13.34], [1.05, 6.098, -13.266], [-2.051, 5.938, -13.228], [-0.178, 4.394, -12.156], [0.367, 9.982, -11.944], [2.006, 8.167, -11.646], [1.981, 3.153, -11.625], [-0.059, 5.472, -10.014], [-3.828, 5.537, -9.896], [-1.926, 7.006, -9.748], [1.948, 6.765, -9.669], [-0.027, 4.148, -7.941], [0.041, 9.73, -7.873], [-1.973, 2.73, -7.829], [1.984, 2.82, -7.82], [-3.905, 5.543, -5.892], [-0.012, 5.52, -5.932], [-1.951, 6.944, -5.879], [1.959, 6.909, -5.865], [-1.96, 8.317, -3.921], [-1.96, 2.772, -3.921], [0.0, 9.703, -3.921], [0.0, 4.158, -3.921], [0.0, 0.0, -1.96], [0.0, 5.545, -1.96], [-1.96, 6.931, -1.96], [1.96, 6.931, -1.96], [-1.96, 8.317, 0.0], [-1.96, 2.772, 0.0], [0.0, 9.703, 0.0], [0.0, 4.158, 0.0], [-3.921, 5.545, 1.96], [0.0, 5.545, 1.96], [-1.96, 6.931, 1.96], [1.96, 6.931, 1.96], [1.96, 2.772, 3.921], [-1.96, 2.772, 3.921], [0.0, 9.703, 3.921], [0.0, 4.158, 3.921], [-3.924, 5.572, 5.893], [-0.004, 5.537, 5.862], [-1.947, 6.93, 5.847], [1.941, 6.956, 5.961], [-0.045, 4.082, 7.742], [1.99, 2.859, 7.726], [0.064, 9.709, 7.83], [1.935, 8.189, 8.107], [-0.016, 5.493, 9.654], [-1.828, 7.072, 9.662], [-0.063, 11.087, 9.944], [1.783, 7.031, 10.203], [-1.251, 3.727, 10.954], [0.37, 2.04, 11.579], [-0.727, 8.094, 11.68], [0.983, 4.856, 11.832], [-3.006, 4.801, 12.211], [2.671, 6.254, 12.743], [-0.994, 6.032, 12.752], [0.66, 8.507, 13.671], [0.659, 3.23, 13.691], [2.795, 4.744, 14.659], [-1.346, 4.738, 14.764], [-1.258, 7.48, 14.788], [2.513, 7.481, 14.796], [0.653, 6.078, 16.285], [0.658, 3.34, 16.322], [-3.271, 6.122, 16.324], [0.637, 8.876, 16.407], [-1.309, 4.722, 17.668], [-1.309, 7.489, 17.677], [2.605, 4.723, 17.665], [2.615, 7.491, 17.663], [-3.272, 6.104, 19.165], [0.648, 3.33, 19.182], [0.652, 6.111, 19.162], [0.654, 8.879, 19.193], [2.609, 7.486, 20.599], [-1.303, 4.718, 20.588], [-1.307, 7.487, 20.595], [2.604, 4.72, 20.587], [-3.266, 6.103, 21.993], [0.652, 3.322, 22.004], [0.648, 6.106, 22.005], [0.651, 8.88, 22.008], [2.61, 7.478, 23.508], [-1.291, 4.718, 23.487], [-1.312, 7.484, 23.521], [2.598, 4.721, 23.476]]}, "structure_relaxed_in_r2scan": {"lattice_angstrom": [[3.921, 5.545, 0.0], [-3.921, 5.545, 0.0], [1.271, -2.497, 41.647]], "species": ["Nb", "Nb", "Nb", "Nb", "Pt", "Pt", "Pt", "Pt", "Si", "Pt", "Pt", "Si", "Si", "Pt", "Pt", "Ge", "Ge", "Si", "Si", "Ge", "Ge", "Ge", "Ge", "Si", "Si", "Si", "Si", "Ge", "Ge", "Si", "Si", "Ge", "Ge", "Si", "Si", "Ge", "Ge", "Si", "Si", "Ge", "Ge", "Si", "Si", "Ge", "Ge", "Si", "Si", "Ge", "Ge", "Si", "Si", "Ge", "Ge", "Ge", "Si", "Ge", "Si", "Si", "Ge", "Ge", "Pt", "Si", "Pt", "Pt", "Pt", "Pt", "Si", "Si", "Si", "Ge", "Pt", "Pt", "Pt", "Pt", "Nb", "Nb", "Nb", "Nb", "Pt", "Pt", "Pt", "Pt", "Pt", "Pt", "Pt", "Pt", "Nb", "Nb", "Nb", "Nb", "Pt", "Pt", "Pt", "Pt", "Pt", "Pt", "Pt", "Pt"], "cartesian_positions_angstrom": [[-0.553, 2.963, -16.794], [-0.554, 5.808, -16.841], [3.368, 5.778, -16.628], [-0.572, 8.606, -16.765], [1.313, 7.228, -15.382], [-2.462, 7.179, -15.366], [-2.302, 4.421, -15.266], [1.199, 4.419, -15.222], [-0.542, 9.915, -14.181], [-0.643, 7.678, -13.349], [-0.581, 1.184, -13.508], [1.069, 5.994, -13.335], [-2.174, 5.838, -13.279], [-0.182, 4.427, -12.081], [0.391, 9.872, -11.878], [2.096, 8.067, -11.72], [1.969, 3.168, -11.525], [-0.053, 5.502, -9.964], [-3.861, 5.502, -9.86], [-1.958, 6.986, -9.704], [1.95, 6.783, -9.678], [-0.025, 4.153, -7.914], [0.04, 9.717, -7.832], [-1.966, 2.734, -7.809], [1.978, 2.82, -7.777], [-3.905, 5.547, -5.875], [-0.009, 5.532, -5.917], [-1.954, 6.942, -5.86], [1.962, 6.913, -5.859], [-1.96, 8.317, -3.921], [-1.96, 2.772, -3.921], [0.0, 9.703, -3.921], [0.0, 4.158, -3.921], [0.0, 0.0, -1.96], [0.0, 5.545, -1.96], [-1.96, 6.931, -1.96], [1.96, 6.931, -1.96], [-1.96, 8.317, 0.0], [-1.96, 2.772, 0.0], [0.0, 9.703, 0.0], [0.0, 4.158, 0.0], [-3.921, 5.545, 1.96], [0.0, 5.545, 1.96], [-1.96, 6.931, 1.96], [1.96, 6.931, 1.96], [1.96, 2.772, 3.921], [-1.96, 2.772, 3.921], [0.0, 9.703, 3.921], [0.0, 4.158, 3.921], [-3.955, 5.597, 5.883], [-0.037, 5.548, 5.832], [-1.976, 6.943, 5.852], [1.901, 6.954, 5.929], [-0.099, 4.095, 7.702], [1.944, 2.872, 7.73], [0.006, 9.771, 7.851], [1.863, 8.237, 8.006], [-0.142, 5.508, 9.601], [-1.816, 7.194, 9.75], [-0.42, 10.828, 10.16], [1.689, 7.078, 10.042], [-1.272, 3.653, 10.875], [0.287, 1.913, 11.507], [-0.936, 8.077, 11.921], [1.034, 4.866, 11.692], [-2.928, 4.695, 12.247], [2.689, 6.155, 12.792], [-0.908, 5.89, 12.774], [0.699, 8.456, 13.703], [0.73, 3.203, 13.619], [3.013, 4.692, 14.694], [-1.202, 4.672, 14.806], [-1.242, 7.437, 14.825], [2.521, 7.402, 14.805], [0.717, 6.039, 16.295], [0.722, 3.273, 16.317], [-3.192, 6.062, 16.319], [0.726, 8.825, 16.448], [-1.235, 4.669, 17.694], [-1.237, 7.442, 17.69], [2.664, 4.67, 17.666], [2.7, 7.43, 17.664], [-3.2, 6.059, 19.176], [0.713, 3.282, 19.179], [0.719, 6.054, 19.168], [0.721, 8.832, 19.188], [2.668, 7.444, 20.615], [-1.244, 4.666, 20.597], [-1.238, 7.448, 20.596], [2.674, 4.679, 20.588], [-3.2, 6.07, 22.013], [0.722, 3.28, 22.003], [0.705, 6.054, 22.022], [0.705, 8.839, 22.02], [2.669, 7.448, 23.492], [-1.257, 4.672, 23.491], [-1.242, 7.449, 23.522], [2.679, 4.682, 23.482]]}}], "notes_on_the_results": {"notes": ["the chemical potentials given are in the middle of the range that the two crystals allow; the search could add or remove atoms at those, as if from a reservoir, and the interface energy includes what that gained; had the two crystals been their only source, with pure elements left over, the same cells would give about 1.0 J/m², or less if those elements reacted in turn", "at hole barriers under 0.13 eV the Fermi level is inside r²SCAN's own valence band, whose holes may hold the barrier up", "in its cell the two crystals have mixed, so the interface isn't abrupt: the barrier there is that of the mixed layer found, and not of the contact's own crystal and face, and the interface energy includes the heat of that reaction, as far as this thin cell and short search let it go"]}, "run_times": ["structure search with the learned potential PET-MAD, 2 runs (98 to 139 atoms): 584 to 782 s each on 16 vCPUs (AMD EPYC, Intel Xeon).", "r²SCAN relaxation in our DFT code (98 atoms): 328 s on 16 vCPUs (Intel Xeon).", "r²SCAN single point in our DFT code (98 atoms): 347 s on 16 vCPUs (AMD EPYC)."]}